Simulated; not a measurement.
{"property": "the formation energy and dipole of a step, from a vicinal face", "crystal": "fcc Cu", "terrace": "(110)", "step": "the step along [1-12]", "vicinal_face": "(7 5 -1)", "PBEsol_sizes_ang": {"terraces' width": 6.18, "step's period": 4.37, "step's height": 1.26}, "series": ["The step along [1-12] on Cu(110), by the terraces' width", "The step along [1-12] between (110) terraces, on the (7 5 -1) faces of fcc crystals, by the crystal"], "method": "Plane-wave PAW DFT in VASP 6.6.1, in r²SCAN+rVV10, PBEsol, RPBE and LDA, with the dataset Cu (made for PBE), a cutoff of 400 eV and 0.3 eV of first-order Methfessel–Paxton smearing, from which the energies are extrapolated to none. In rVV10, b is 11.95. PBEsol relaxed the atoms, keeping their symmetry, until no force passed 0.010 eV/Å, with rough real-space projectors and 32 k-points in the whole zone. Each method's energy is a single point on that structure, stretched to the method's own bulk lattice, on 135 k-points in PBEsol and as dense a mesh in the others. Each slab's energy includes a small correction for the truncation of its Ewald sum. The runs have no spin. There is no spin–orbit, zero-point or thermal term. No reconstruction was tried, though some real faces and edges have one.", "definitions": "A vicinal face is a regular staircase of terraces and steps, each one layer high. The step's energy is the face's energy less that of its terraces, for each period or length of step, so it includes the steps' interaction at this spacing. The terraces' part is read from a straight line through the energies of relaxed flat slabs of 6 to 21 layers, whose single points have 1188 k-points, at as many Cu atoms for the area projected on the terrace. That fit, and the mean that gives the terrace's work function, weight the thicker slabs more. The dipole is the fall in the work function from the flat terrace's, times the face's area for each period of step and the vacuum's permittivity, and is positive with its positive end outward. Each slab was cut from the bulk crystal with a centre of inversion, so that its two faces are alike, and no atom is held. Lengths are in Å, and atoms are listed from the outermost in. Neighbours are those within 3.03 Å as cut. An atom's move and the mean change in its distances to them are from the slab as cut. Its d centre is the mean energy of its filled d states, relative to the Fermi level.", "known_errors": "This method missed our check against 13 measured step energies, some of which are free energies at high temperature. r²SCAN+rVV10's median error was 17% (PBEsol 11%, LDA 14%, RPBE 41%), within our mark of 20%, but only 61% of clearly different pairs came in the right order, where we asked for 80%. Its eight values on Cu, Ag, Pt and Pb were all within 20%, and two on TiN(100) within 31%. On Nb(110) it was five times the measured value, whose surface probably held oxygen. Its dipoles were 28% under the measured one on Cu(111), and 76% under on Pt(111). In PBEsol tests, steps' energies on Cu(111), Cu(100), Ru(0001), Mo(110) and Ir(111) stayed within ±1.5% in slabs 16 to 24 Å thick. Al's were up to 17% higher at 18 Å than at 24 Å with a denser k-mesh and wider smearing, and their dipoles were up to 3.5 times as large, or of the other sign. From 24 to 36 Å, four of Al's then stayed within ±3%, though their dipoles still moved by 10 to 28%. One on Ir(110) varied by ±9% from 18 to 30 Å, one on Pb(100) by ±10% from 18 to 24 Å, and one on Pb(111) by ±13% from 18 to 36 Å. On wide terraces of Cu and Ag, a k-mesh 1.7 times as dense each way moved them by 1 to 3%. Relaxing in each method moved those on Cu, Ru, Mo and TiN(100) by at most 0.5%. None of 13 steps found a lower structure when shaken in a cell twice as long.", "step_energy_meV_per_period": {"r²SCAN+rVV10": 187, "PBEsol": 174, "RPBE": 123, "LDA": 180}, "step_energy_meV_per_ang": {"r²SCAN+rVV10": 42.8, "PBEsol": 39.7, "RPBE": 27.3, "LDA": 41.7}, "agreement": "The methods agree on its sign, and their range is 39% of their mean.", "changes_in_PBEsol's_energy_per_period_in_numerical_checks": {"a slab about 13 Å thick in place of 18": "-5 meV (3%)", "a k-mesh about 1.25 times as coarse each way": "+0 meV (0%)", "the two flat slabs of the nearest thicknesses in place of the line through all": "-1 meV (1%)"}, "vicinal_face's_surface_energy_J_per_m2": {"r²SCAN+rVV10": 2.156, "PBEsol": 1.952, "RPBE": 1.342, "LDA": 2.141}, "vicinal_face's_work_function_eV": {"r²SCAN+rVV10": 4.43, "PBEsol": 4.46, "RPBE": 4.16, "LDA": 4.72}, "step_dipole_debye_per_period": {"r²SCAN+rVV10": 0.024, "PBEsol": 0.025, "RPBE": 0.021, "LDA": 0.024}, "change_in_PBEsol's_dipole_on_the_thinner_slab": "-0.017 debye (67%)", "in_PBEsol": {"missing_neighbours_per_period_beyond_the_terraces'": 1.0, "estimate_from_the_terrace's_energy_and_square_roots_of_neighbour_counts_meV_per_period": 185, "fall_in_the_step's_energy_by_relaxation_meV_per_period": 15, "slab": {"face": "(7 5 -1)", "atoms": {"Cu": 43}, "thickness_in_the_terrace's_layers": 14.3, "cell_ang": [[4.372, 0.0, 0.0], [2.186, 6.31, 0.0], [0.0, 0.0, 29.3]], "upper_face's_atoms_that_lack_neighbours": ["Cu at 4.36 4.53 23.17; 6 neighbours; moved by -0.02 -0.01 -0.14; bonds -2.9%; d centre -2.32 eV", "Cu at 2.91 2.54 22.81; 7 neighbours; moved by -0.01 +0.02 -0.08; bonds -2.0%; d centre -2.40 eV", "Cu at 1.47 0.50 22.46; 8 neighbours; moved by +0.02 +0.00 -0.02; bonds -1.1%; d centre -2.48 eV", "Cu at 2.18 4.81 22.10; 10 neighbours; moved by -0.01 +0.01 +0.03; bonds -0.5%; d centre -2.71 eV", "Cu at 5.11 2.75 21.70; 11 neighbours; moved by +0.01 -0.02 +0.04; bonds -0.5%; d centre -2.84 eV", "Cu at 3.66 0.74 21.31; 11 neighbours; moved by +0.01 -0.01 +0.07; bonds -0.1%; d centre -2.80 eV"]}}, "terrace's_surface_energy_J_per_m2": {"r²SCAN+rVV10": 2.089, "PBEsol": 1.889, "RPBE": 1.301, "LDA": 2.076}, "terrace's_work_function_eV": {"r²SCAN+rVV10": 4.46, "PBEsol": 4.49, "RPBE": 4.19, "LDA": 4.75}, "bulk_lattices_ang": {"r²SCAN+rVV10": {"a": 3.571}, "PBEsol": {"a": 3.57}, "RPBE": {"a": 3.677}, "LDA": {"a": 3.528}}, "doubts": ["Some of these results are doubtful; see the notes after them."], "notes_on_the_results": {"doubts": ["The thinner slab moves PBEsol's dipole of 0.025 debye by 0.017, so the dipoles are only rough."]}, "run_times": ["r²SCAN+rVV10 fit of a bulk lattice, in VASP (1 atoms): 269 s on 16 vCPUs (AMD EPYC).", "PBEsol fit of a bulk lattice, in VASP (1 atoms): 50 s on 16 vCPUs (AMD EPYC).", "RPBE fit of a bulk lattice, in VASP (1 atoms): 55 s on 16 vCPUs (AMD EPYC).", "LDA fit of a bulk lattice, in VASP (1 atoms): 34 s on 16 vCPUs (AMD EPYC).", "PBEsol relaxation of a slab, in VASP, 2 runs (31 to 43 atoms): 297 to 627 s each on 32 vCPUs (AMD EPYC).", "r²SCAN+rVV10 single point of a slab, in VASP (43 atoms): 3,673 s on 32 vCPUs (Intel Xeon).", "PBEsol relaxation of a slab, in VASP, 16 runs (6 to 21 atoms): 163 to 4,644 s each on 16 vCPUs (AMD EPYC, Intel Xeon).", "r²SCAN+rVV10 single point of a slab, in VASP, 16 runs (6 to 21 atoms): 449 to 6,223 s each on 16 vCPUs (AMD EPYC, Intel Xeon).", "PBEsol single point of a slab, in VASP, 3 runs (31 to 43 atoms): 876 to 3,267 s each on 32 vCPUs (AMD EPYC).", "PBEsol single point of a slab, in VASP, 16 runs (6 to 21 atoms): 169 to 3,478 s each on 16 vCPUs (AMD EPYC, Intel Xeon).", "RPBE single point of a slab, in VASP (43 atoms): 1,945 s on 32 vCPUs (AMD EPYC).", "RPBE single point of a slab, in VASP, 16 runs (6 to 21 atoms): 142 to 3,280 s each on 16 vCPUs (AMD EPYC, Intel Xeon).", "LDA single point of a slab, in VASP (43 atoms): 3,669 s on 32 vCPUs (AMD EPYC).", "LDA single point of a slab, in VASP, 16 runs (6 to 21 atoms): 107 to 4,640 s each on 16 vCPUs (AMD EPYC, Intel Xeon)."]}